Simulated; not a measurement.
{"formula": "AuSn2", "space_group": "Pbca", "property": "surface energy and work function", "of": {"face": "(0 0 1)", "termination": "Sn, with Au at 0.37 Å beneath it as cut"}, "method": {"name": "r²SCAN on a slab", "program": "dft", "known_error": "In our r²SCAN tests, work functions were 0.2 eV too low on average and up to 0.7 (37 faces of 16 crystals), and five elements' mean surface energies within 21% of measurement; compounds' are untested."}, "notes": ["The surface stress is rough: in our test on one face of a metal, it went from 0.8 to 1.9 N/m with the mesh and the thickness.", "The cut breaks 8.1 Au–Sn (2.80 Å), 8.1 Sn–Sn (3.58 Å) and 4.1 Au–Au (3.31 Å) bonds per nm², for the two new faces together.", "The slab is bare and stoichiometric. A learned potential (PET-OMat) chose its cut and starting positions, from which r²SCAN relaxed it, with its middle held. A reconstruction may have been missed, and no other thickness was tried.", "The values leave out spin–orbit coupling.", "The remaining notes are on the crystal's structure and ground state.", "r²SCAN puts grey tin, the reference for Sn, about 0.1 eV per atom too far below white tin, the metal (against the real difference in Mehl et al., arXiv:2010.07168). So a metal's formation energy can be about 0.1 eV too high for each Sn atom, as our fit to measured intermetallics also finds, with a wide scatter. That changes its energy above the hull only where elemental Sn is a competing phase."], "structure": {"cell": {"a": 6.95, "b": 7.069, "c": 12.042}, "sites": [["Au", "8c", 0.0105, 0.1179, 0.1188], ["Sn", "8c", 0.1283, 0.0179, 0.6732], ["Sn", "8c", 0.1452, 0.259, 0.412]], "relaxed_in": "r²SCAN", "starting_structure": "a measured one from the Crystallography Open Database", "slab": {"atoms": 24, "thickness_A": 12.0, "surface_cell": {"a": 6.95, "b": 7.07, "gamma": 90.0}}}, "values": {"surface_energy_J_per_m2": 0.5, "work_function_eV": 4.35, "tensile_surface_stress_averaged_over_directions_N_per_m": 0.1, "outer_atoms_move_out_from_slab_middle_A": {"Sn": -0.13}}, "ground_state": {"method": "r²SCAN", "program": "dft", "energy_above_hull_meV_per_atom": 8, "magnetic_order": "none"}, "notes_on_the_results": {"notes": ["Another cut of this face gives 0.58 J/m²."]}, "run_times": {"this_property": ["The learned potential PET-OMat, first guess at the structure, which DFT may not use (24 atoms): 9 s on 4 vCPUs (AMD EPYC).", "The learned potential PET-OMat, screening and relaxations of candidate slabs, 3 runs (at most 112 atoms): from 2.6 min (1 face) to 10 min (12 faces) on 16 vCPUs (AMD EPYC), summing to 16 min.", "r²SCAN relaxation in a fixed cell, 6 runs (cell with vacuum): from 51 s (24 atoms, 36 k-points, 7 steps) to 3.1 min (48 atoms, 18 k-points, 7 steps) on 16 vCPUs (AMD EPYC), summing to 12 min.", "r²SCAN single point, 9 runs: from 39 s (24 atoms, 64 k-points, cell with vacuum) to 2.7 min (48 atoms, 40 k-points, cell with vacuum) on 16 vCPUs (AMD EPYC), summing to 12 min.", "Together these used 11 vCPU-hours.", "These runs were for 6 cuts of its faces together."]}}